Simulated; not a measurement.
{"formula": "Mg2Zn3Ga3", "space_group": "Pmmm", "property": "relaxed structure and formation energy", "method": {"name": "r²SCAN", "program": "dft", "known_error": "On alloys and other crystals with few anions or none in our tests, it missed measured formation enthalpies by 0.05 eV per atom and volumes by 1.5% on average. Its competing phases and elements may have used any of our builds. Put on one zero, their energies agreed within 0.13 meV per atom in nine of ten, but about one magnetic run in fifty ended in another state."}, "notes": ["A learned potential took the relaxation's first steps, and DFT finished it. No distortion of lower symmetry was looked for, except any that an order of spins or orbitals brings, so the crystal may be unstable against one.", "The hull is built from a list of measured and predicted phases of these elements, in the same method. Most of those were relaxed by a learned potential and then loosely by DFT, which in a few left the potential's cell as it was.", "The states at the Fermi level are averaged over about 0.1 eV.", "A label such as Zn1 counts that element's sites, in the structure's order.", "The formation energy is relative to hcp Mg, hcp Zn and α-Ga.", "Our list of phases has no other structure of this formula, so none was compared."], "structure": {"cell": {"a": 4.037, "b": 4.038, "c": 8.135}, "sites": [["Mg", "2q", 0, 0, 0.2479], ["Zn", "1b", 0.5, 0, 0], ["Zn", "1e", 0, 0.5, 0], ["Zn", "1g", 0, 0.5, 0.5], ["Ga", "1d", 0.5, 0, 0.5], ["Ga", "2t", 0.5, 0.5, 0.2394]], "relaxed_in": "r²SCAN", "before_relaxation": {"source": "a calculated one from the Alexandria database", "space_group": "Pmmm", "cell": {"a": 4.095, "b": 4.12, "c": 8.234}, "sites": [["Mg", "2q", 0, 0, 0.2483], ["Zn", "1b", 0.5, 0, 0], ["Zn", "1e", 0, 0.5, 0], ["Zn", "1g", 0, 0.5, 0.5], ["Ga", "1d", 0.5, 0, 0.5], ["Ga", "2t", 0.5, 0.5, 0.2424]]}}, "values": {"formation_energy_eV_per_atom": -0.045, "energy_above_hull_meV_per_atom": 80, "cohesive_energy_eV_per_atom": 2.09, "band_gap_eV": 0.0, "states_at_fermi_level_per_eV_per_atom": 0.29, "unenhanced_sommerfeld_coefficient_mJ_per_K2_per_mol_of_atoms": 0.68, "density_g_per_cm3": 5.68, "volume_Å3_per_atom": 16.58, "magnetic_order": "none", "dimensions_of_bonding": 3, "is_polar": false, "nearest_neighbours_Å": {"Zn–Ga": 2.8, "Mg–Zn": 2.85}, "neighbours": {"Mg": "6 Zn (4 at 2.85 and 2 at 2.88 Å) and 6 Ga (4 at 2.86 and 2 at 2.88 Å) [cuboctahedron]", "Zn1": "4 Ga at 2.81 Å, 4 Mg at 2.85 Å and 4 Zn at 2.85 Å [cuboctahedron]", "Zn2": "4 Ga at 2.80 Å, 4 Mg at 2.85 Å and 4 Zn at 2.85 Å [cuboctahedron]", "Zn3": "8 Ga (4 at 2.85 and 4 at 2.93 Å) and 4 Mg at 2.88 Å [cuboctahedron]", "Ga1": "4 Zn at 2.85 Å, 4 Mg at 2.88 Å and 4 Ga at 2.93 Å [cuboctahedron]", "Ga2": "6 Zn (2 at 2.80, 2 at 2.81 and 2 at 2.93 Å), 4 Mg at 2.86 Å and 2 Ga at 2.93 Å [cuboctahedron]"}, "lowest_mixture_of_other_formulas": [{"formula": "Mg2Ga5", "space_group": "I4/mmm", "share_of_atoms": 0.525, "formation_energy_eV_per_atom": -0.137, "structure_is_from": "the Materials Project"}, {"formula": "Mg2Zn11", "space_group": "Pm-3", "share_of_atoms": 0.325, "formation_energy_eV_per_atom": -0.084, "structure_is_from": "the Materials Project"}, {"formula": "MgZn2", "space_group": "P6_3/mmc", "share_of_atoms": 0.15, "formation_energy_eV_per_atom": -0.165, "structure_is_from": "the Materials Project"}], "energy_above_that_mixture_meV_per_atom": 80}, "notes_on_the_results": {"notes": ["No lower state came from starting with parallel spins."]}, "run_times": {"relaxation_and_ground_state": ["The learned potential PET-MAD, first guess at the structure, which DFT may not use (8 atoms): 14 s on 4 vCPUs (AMD EPYC).", "r²SCAN single point, 5 runs (8 atoms): from 7 s (216 k-points, light settings) to 14 s (648 k-points) on 4 vCPUs (AMD EPYC), summing to 54 s.", "r²SCAN relaxation, 2 runs (8 atoms): 7 s (294 k-points, 5 steps) and 11 s (648 k-points, 6 steps) on 16 vCPUs (AMD EPYC).", "r²SCAN single point with band energies (8 atoms, 320 k-points, bands at 292 k-points): 8 s on 16 vCPUs (AMD EPYC).", "Together these used 11 vCPU-minutes."]}}